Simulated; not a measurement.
{"formula": "Mg15Mn", "space_group": "P-6m2", "property": "electric field gradients and quadrupole couplings", "method": {"name": "r²SCAN", "program": "dft", "known_error": "In our tests on 74 crystals, none a known magnet or with a U, 83 quadrupole couplings lay typically 10% from the measured ones, but small ones can be far off, and in four salts with nearly degenerate d orbitals Fe's Mössbauer splittings were mostly 1.6 to 3 times too large."}, "notes": ["The gradients are for atoms at rest. Vzz is the tensor's principal value of largest size. A coupling is the size of eQVzz/h, for the isotope's tabulated quadrupole moment Q (Stone, IAEA, INDC(NDS)-0833, 2021). A site's number counts its element's sites in the structure's order.", "The gradients are those of the magnetic state, whose order, uneven filling of the orbitals or slight distortion can give a site a gradient or an asymmetry that the structure's symmetry forbids. Where it makes a site's atoms differ, the largest is given. An NQR line leaves out the hyperfine field of that order, which would split it.", "The remaining notes are on the crystal's structure and ground state.", "r²SCAN can give a metal moments that are too large, or that the real one lacks, and can choose the wrong order."], "caution": "Some of these results are doubtful; see the notes after them.", "values": {"sites": {"Mg1": {"Vzz_1e21_V_per_m2": 0.06, "asymmetry": 0.0, "isotope": "25Mg", "quadrupole_coupling_size_MHz": 0.299, "highest_NQR_line_MHz": 0.09}, "Mg2": {"Vzz_1e21_V_per_m2": -0.04}, "Mg3": {"Vzz_1e21_V_per_m2": -0.02}, "Mg4": {"Vzz_1e21_V_per_m2": -0.45, "asymmetry": 0.06, "isotope": "25Mg", "quadrupole_coupling_size_MHz": 2.17, "highest_NQR_line_MHz": 0.652}, "Mg5": {"Vzz_1e21_V_per_m2": -0.21, "asymmetry": 0.37, "isotope": "25Mg", "quadrupole_coupling_size_MHz": 0.99, "highest_NQR_line_MHz": 0.289}, "Mn": {"Vzz_1e21_V_per_m2": -0.21, "asymmetry": 0.0, "Vzz_axis": "along c", "isotope": "55Mn", "quadrupole_coupling_size_MHz": 1.66, "highest_NQR_line_MHz": 0.497}}}, "structure": {"cell": {"a": 6.319, "c": 10.179}, "sites": [["Mg", "1a", 0, 0, 0], ["Mg", "2h", "1/3", "2/3", 0.2489], ["Mg", "3j", 0.5007, 0.4993, 0], ["Mg", "3k", 0.4997, 0.5003, 0.5], ["Mg", "6n", 0.8358, 0.1642, 0.2555], ["Mn", "1b", 0, 0, 0.5]], "relaxed_in": "r²SCAN", "starting_structure": "a calculated one from the Alexandria database"}, "ground_state": {"method": "r²SCAN", "program": "dft", "energy_above_hull_meV_per_atom": 22, "magnetic_order": "ferromagnetic"}, "notes_on_the_results": {"notes": ["By Löwdin's projections, Mn's d orbitals hold 5.58 electrons, and dxy + dx²−y² − (dxz + dyz)/2 − dz² is −0.01, with z along the axis of Vzz. These counts move charge from anions to cations, so they compare only between sites with like neighbours, and to about 0.03 electron. A positive imbalance makes Vzz more positive, but uneven p orbitals, which aren't counted, often outweigh it.", "At Mg1, Mg2, Mg3, Mg4 and Mg5, a coarser mesh of k-points may change the gradient by up to a quarter, or by 0.04 × 10²¹ V/m² where it is small.", "At Mg2 the asymmetry comes out as 0.00, and 25Mg's coupling and highest NQR line as 0.173 and 0.052 MHz. Only Vzz is given as a value, and it shows only that the gradient is near zero, since in a metal so small a one may be mostly the k-mesh's noise.", "At Mg3 the asymmetry comes out as 0.79, and 25Mg's coupling and highest NQR line as 0.113 and 0.031 MHz. Only Vzz is given as a value, and it shows only that the gradient is near zero, since in a metal so small a one may be mostly the k-mesh's noise."]}, "run_times": {"this_property": ["r²SCAN single point with electric field gradients, 2 runs (16 atoms, spin-polarised): 36 s (320 k-points) and 55 s (700 k-points) on 16 vCPUs (AMD EPYC).", "r²SCAN single point (16 atoms, 968 k-points, spin-polarised): 90 s on 16 vCPUs (AMD EPYC).", "Together these used 48 vCPU-minutes."]}}